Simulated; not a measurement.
{"formula": "BaV3O8", "space_group": "P2_1/m", "property": "infrared spectrum", "method": {"name": "PBEsol+U (U = 2.4 eV on V), from the harmonic vibrations at Γ and the Born charges", "program": "dft", "known_error": "In our tests of r²SCAN on 200 measured infrared and Raman lines of 41 crystals, half of the frequencies were within 1.6% and nine in ten within 7%, soft ones worst, but no intensity was compared with a measurement; none of those tests was in PBEsol+U."}, "notes": ["By symmetry, the optical modes are 22Ag + 14Bg, seen in Raman spectra alone; and 13Au + 20Bu, seen in infrared spectra alone.", "The lines are at their harmonic, transverse frequencies. Stability away from Γ wasn't calculated. Only some are described one by one, mostly the strongest. Intensities are areas, averaged over directions and for a mole of the formula as it's written. A relative one has the largest as 100, and is null where symmetry forbids the line. Brackets give the direction of the field that is absorbed. Only the main shares of the kinetic energy are given. A line with no motion named may still stretch bonds.", "The remaining notes are on the crystal's structure and ground state.", "r²SCAN+U can choose the wrong magnetic order, or give one to a crystal that really has none.", "A U can give moments to a compound with one d electron that really has none, as it does the metal SrVO₃, and VO₂, whose ions really pair."], "values": {"infrared_active_lines": 33, "strongest_line_cm-1": 750, "its_intensity_km_per_mol": 3712, "total_intensity_km_per_mol": 14006, "highest_polar_longitudinal_frequency_cm-1": 1038, "lines": [{"frequency_cm-1": 45, "symmetry": "Bg", "relative_intensity": null, "raman_active": true, "kinetic_energy": "Ba 74%, O 24%"}, {"frequency_cm-1": 309, "symmetry": "Au (∥ b)", "relative_intensity": 22, "raman_active": false, "kinetic_energy": "O 63%, V 37%"}, {"frequency_cm-1": 373, "symmetry": "Bu (⊥ b)", "relative_intensity": 15, "raman_active": false, "kinetic_energy": "O 57%, V 43%"}, {"frequency_cm-1": 747, "symmetry": "Au (∥ b)", "relative_intensity": 58, "raman_active": false, "kinetic_energy": "O 70%, V 30%", "motion": "stretches V–O"}, {"frequency_cm-1": 750, "symmetry": "Bu (⊥ b)", "relative_intensity": 100, "raman_active": false, "kinetic_energy": "O 78%, V 22%", "motion": "stretches V–O"}, {"frequency_cm-1": 807, "symmetry": "Au (∥ b)", "relative_intensity": 39, "raman_active": false, "kinetic_energy": "O 72%, V 28%", "motion": "stretches V–O"}, {"frequency_cm-1": 822, "symmetry": "Bu (⊥ b)", "relative_intensity": 47, "raman_active": false, "kinetic_energy": "O 76%, V 24%", "motion": "stretches V–O"}, {"frequency_cm-1": 876, "symmetry": "Bu (⊥ b)", "relative_intensity": 10, "raman_active": false, "kinetic_energy": "O 77%, V 23%", "motion": "stretches V–O"}, {"frequency_cm-1": 891, "symmetry": "Bu (⊥ b)", "relative_intensity": 22, "raman_active": false, "kinetic_energy": "O 90%", "motion": "stretches V–O"}, {"frequency_cm-1": 992, "symmetry": "Bu (⊥ b)", "relative_intensity": 19, "raman_active": false, "kinetic_energy": "O 75%, V 25%", "motion": "stretches V–O"}], "all_absorbing_lines_cm-1": [58, 69, 82, 109, 119, 131, 143, 170, 203, 215, 238, 252, 260, 282, 292, 309, 315, 318, 340, 360, 366, 373, 397, 419, 494, 747, 750, 807, 822, 876, 891, 956, 992], "their_relative_intensities": [3, 2, 0, 6, 0, 1, 1, 2, 1, 2, 1, 3, 1, 0, 1, 22, 1, 6, 0, 1, 1, 15, 4, 7, 0, 58, 100, 39, 47, 10, 22, 0, 19]}, "structure": {"cell": {"a": 7.436, "b": 5.542, "c": 8.218, "beta": 107.2}, "sites": [["Ba", "2e", 0.2142, 0.25, 0.4021], ["V", "2e", 0.0715, 0.25, 0.8644], ["V", "2e", 0.5844, 0.25, 0.8175], ["V", "2e", 0.7055, 0.25, 0.2808], ["O", "2e", 0.1687, 0.25, 0.0697], ["O", "2e", 0.5668, 0.25, 0.0115], ["O", "2e", 0.819, 0.25, 0.813], ["O", "2e", 0.8271, 0.25, 0.4834], ["O", "4f", 0.1335, 0.5022, 0.7742], ["O", "4f", 0.4765, 0.003, 0.6995]], "relaxed_in": "r²SCAN+U (U = 1 eV on V)", "starting_structure": "a calculated one from the Materials Project"}, "ground_state": {"method": "r²SCAN+U", "program": "dft", "energy_above_hull_meV_per_atom": 0, "magnetic_order": "antiferromagnetic"}, "notes_on_the_results": {"notes": ["Perturbation theory here doesn't take r²SCAN+U with spin, so the crystal was relaxed again in PBEsol+U, with a U of 2.4 eV on V. These results are for that crystal, and the structure that is given is the one from which it began. The new cell is 1.4% smaller, and its gap on the k-mesh is 1.61 eV.", "The Born charges, as means over directions and each element's atoms, are 3.04 for Ba, 4.50 for V and −2.07 for O."]}, "run_times": {"this_property": ["PBEsol+U single point, 3 runs (48 atoms, spin-polarised): from 12 s (18 k-points) to 79 s (60 k-points) on 16 vCPUs (AMD EPYC), summing to 1.8 min.", "PBEsol+U search for the lowest filling of the orbitals (48 atoms, 6 k-points, spin-polarised, light settings): 41 s on 4 vCPUs (AMD EPYC).", "PBEsol+U relaxation (48 atoms, 18 k-points, spin-polarised, 10 steps): 2.2 min on 16 vCPUs (AMD EPYC).", "PBEsol+U single point with band energies, 3 runs (48 atoms, 60 k-points, spin-polarised): from 54 s (bands at 30 k-points) to 3.5 min (bands at 66 k-points) on 16 vCPUs (AMD EPYC), summing to 6.8 min.", "PBEsol+U DFPT Γ-point phonons, permittivity and Born charges with their ground state (48 atoms, 32 k-points, 128-point k-mesh for the field's response in a reduced basis, spin-polarised): 4.3 h on 32 vCPUs (Intel Xeon).", "Together these used 139 vCPU-hours."]}}